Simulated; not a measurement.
{"compound": "Gd(C9H15O2)3(phen)", "formula": "C39H53GdN2O6", "g_per_mol": 803.1, "ligands_with_charges_guessed_from_their_bond_lengths": {"C9H15O2": "CC(C)C(=O)C=C([O-])C(C)C, bound by 2 O in the start", "phen": "c1cnc2c(c1)ccc1cccnc12, bound by 2 N in the start"}, "crystal": "This packing is hypothetical. The start is the measured structure of Dy(C9H15O2)3(phen) (at 293 K, Shi et al., 2017, doi:10.1039/C7RA09711E; COD 7229401), with its Dy replaced by Gd. A real crystal of the compound, if there is one, may pack or join in another way, which would probably make it less volatile. As it's used here, it's in P2_1/c and is made of molecules, with 4 C39H53GdN2O6 in a primitive cell.", "method": "Plane-wave PAW DFT in VASP 6.6.1, at 520 eV, without spin–orbit coupling. rev-vdW-DF2 relaxed the crystal, with its cell and in its starting symmetry unless a mode at Γ proved clearly unstable, and the free molecule. r²SCAN-D4, r²SCAN+rVV10 and, in all but the dearest crystals, PBE0-D4 are single points on those structures. The compound is taken to stay this crystal and to evaporate whole: melting, other crystal forms, the loss of a ligand and decomposition weren't calculated, so a value doesn't show that it can be sublimed. Each molecule is in a cube that keeps it over 9 Å from its images, with a dipole correction. The crystal's k-mesh is 2×2×1 for its energies, in a primitive cell of 12.6×12.9×24.0 Å, and repeats over at least 10.5 Å for its relaxation. This crystal has no PBE0-D4, as it would probably have taken over 10 hours on the one machine of 32 CPUs that a run has. No larger or smaller molecule was tried in the vapour. Its vibrations weren't calculated, so it has no vapour pressure, and the crystal's stability is untested.", "known_errors": ["In a check against measurements, rev-vdW-DF2 met our marks for enthalpies and temperatures, but missed our mark for changes between like compounds. They're mostly halides, carbonyls, cyclopentadienyls and β-diketonates, with no amide or alkoxide. Some vibrations, single points and gases' shapes were redone after its first scores.", "On 69 measured crystals the enthalpy's mean error was 13% in rev-vdW-DF2, 13% in r²SCAN-D4, 19% in r²SCAN+rVV10 and 11% in PBE0-D4, with biases of +8%, +3%, +17% and +3%. Part of that is the measurements', as two of one compound differ by 13% on average, in the 39 that have several. In rev-vdW-DF2 the change between 92 like pairs was off by 14 kJ/mol (81% of its mean size), with the right sign in 40 of the 53 changes of 10 kJ/mol or more.", "On 29, the kelvins at which a measured pressure is reached were off by 8%, 12%, 8% and 12%, in that order of methods, and the pressures by a mean 1.0, 1.6, 1.0 and 1.7 powers of ten. For the 16 metal-organics, hypothetical packings included, log10 of the calculated pressure over the measured one averaged +1.2, +1.9, +0.1 and +2.4, and 9 M(acac)3's entropies of sublimation were 12 to 20% too high, which r²SCAN+rVV10's high enthalpies offset.", "Hypothetical packings were off by 24% in 25 enthalpies and 15% in 6 temperatures, in rev-vdW-DF2. The worst temperature, ZrBr4's, was off by -44%.", "A second DFT program, our DFT code, repeated 44 early crystals' static energies on the same structures. It differed by a mean 1.5% in r²SCAN+rVV10, but was always lower in rev-vdW-DF2: by 4 to 7% for compounds with carbon, and by up to 18% for halides.", "In small crystals, 680 eV (six tested) or finer grids (five) moved the static energies by 0.6% at most. Another 3 Å on the least vacuum and the mesh's least repeat (eleven) moved them by up to 0.3%, or 2% in SbI3. A larger cell for the vibrations moved six crystals' entropies by up to 1.6%, and their lowest optical modes by up to 7%, but in 39 whose first cell had forces of over 0.04 eV/Å it moved the entropy by up to 6%, and in 17 of those a low mode by 10 to 58%. ", "For a random 30 early molecules of over 35 atoms, a longer search of the gas's shapes, from another seed, gained at most 0.6 kJ/mol (0.3% of the static energy). "], "spin": {"net_unpaired_electrons": "0", "about": "No other spin of the crystal's own molecule was calculated. The 4f shell of Gd is held in the core, and isn't counted."}, "sublimation": [{"change": "Gd(C9H15O2)3(phen), crystal → Gd(C9H15O2)3(phen), gas", "static_energy_kJ_per_mol": {"rev-vdW-DF2": 199.1, "r²SCAN-D4": 179.0, "r²SCAN+rVV10": 207.2, "range": "28.2 kJ/mol, 14% of their mean size"}, "enthalpy_at_298_K_kJ_per_mol_guessed_as_2RT_less": {"rev-vdW-DF2": 194.2, "r²SCAN-D4": 174.1, "r²SCAN+rVV10": 202.3, "range": "28.2 kJ/mol, 15% of their mean size"}}], "parts_of_the_first_static_energy_kJ_per_mol": {"parting_the_rigid_molecules_in_rev-vdW-DF2": 223.0, "their_relaxing_in_the_gas_in_rev-vdW-DF2": -23.8, "the_D4_term_of_r²SCAN-D4": 129.7}, "in_rev-vdW-DF2": {"mean_bonds_Å": {"relaxed_crystal": {"Gd–O": 2.339, "Gd–N": 2.581}, "gas": {"Gd–O": 2.336, "Gd–N": 2.598}}, "crystal": {"density_g_per_cm3": 1.393, "short_contacts_between_molecules_Å": {"C···H": 2.63, "H···H": 2.11, "O···H": 2.43}, "space_group": "P2_1/c", "hall_symbol": "-P 2ybc", "cell_Å_and_degrees": [12.606, 24.04, 16.044, 90.0, 128.038, 90.0], "fractional_sites": "Gd 0.0057 0.8686 0.1886; O 0.0385 0.9638 0.1883; O 0.8021 0.9055 0.0448; O 0.9186 0.8966 0.2753; O 0.1925 0.8812 0.3665; O 0.1226 0.7825 0.2358; O 0.8571 0.7982 0.1528; N 0.9579 0.8224 0.0233; N 0.1853 0.8823 0.1609; C 0.1747 0.7702 0.9556; C 0.2843 0.8040 0.0183; C 0.9413 0.7439 0.8861; C 0.4030 0.8789 0.1553; C 0.8330 0.7540 0.8857; C 0.4029 0.9150 0.2224; C 0.8212 0.0039 0.0671; C 0.1072 0.9282 0.4449; C 0.9583 0.7113 0.1702; C 0.0603 0.7755 0.9542; C 0.2913 0.8436 0.0882; C 0.8455 0.7937 0.9555; C 0.2920 0.9150 0.2234; C 0.0636 0.8144 0.0223; C 0.1826 0.8477 0.0929; C 0.9618 0.0064 0.1466; C 0.7493 0.9540 0.0199; C 0.9686 0.9217 0.3624; C 0.2104 0.9060 0.4449; C 0.0887 0.7314 0.2151; C 0.8508 0.7452 0.1443; C 0.1169 0.0707 0.1473; C 0.1241 0.0636 0.3077; C 0.5602 0.9263 0.8335; C 0.5265 0.9279 0.9728; C 0.7865 0.8966 0.3752; C 0.7763 0.9874 0.2913; C 0.4161 0.8524 0.5846; C 0.4394 0.9466 0.5283; C 0.1556 0.6525 0.1504; C 0.3326 0.7181 0.2912; C 0.6512 0.6886 0.9975; C 0.6204 0.7618 0.0938; C 0.0331 0.0624 0.1864; C 0.5972 0.9559 0.9328; C 0.8686 0.9445 0.3777; C 0.3550 0.9106 0.5463; C 0.1986 0.6893 0.2448; C 0.7164 0.7185 0.1037; H 0.1716 0.7390 0.9044; H 0.3697 0.8010 0.0170; H 0.9356 0.7124 0.8342; H 0.4882 0.8773 0.1533; H 0.7387 0.7310 0.8333; H 0.4872 0.9431 0.2748; H 0.7654 0.0430 0.0378; H 0.1367 0.9488 0.5170; H 0.9417 0.6665 0.1597; H 0.7622 0.8026 0.9577; H 0.2889 0.9422 0.2764; H 0.0544 0.0693 0.0603; H 0.1698 0.1110 0.1744; H 0.1928 0.0374 0.1791; H 0.0653 0.0613 0.3375; H 0.1855 0.1017 0.3385; H 0.1923 0.0274 0.3397; H 0.6007 0.9483 0.7982; H 0.4501 0.9234 0.7737; H 0.6017 0.8838 0.8535; H 0.5501 0.9493 0.0432; H 0.5606 0.8844 0.9948; H 0.4162 0.9285 0.9110; H 0.8519 0.8657 0.4376; H 0.7298 0.8752 0.2981; H 0.7147 0.9124 0.3872; H 0.7239 0.9682 0.2127; H 0.8337 0.0234 0.2953; H 0.7005 0.0028 0.2993; H 0.3626 0.8272 0.6057; H 0.5231 0.8550 0.6545; H 0.4087 0.8308 0.5207; H 0.5436 0.9503 0.6019; H 0.3970 0.9888 0.5017; H 0.4431 0.9277 0.4675; H 0.0638 0.6284 0.1193; H 0.2363 0.6227 0.1741; H 0.1362 0.6778 0.0850; H 0.3635 0.7457 0.3574; H 0.3245 0.7442 0.2308; H 0.4122 0.6869 0.3192; H 0.7179 0.6567 0.0031; H 0.6268 0.7187 0.9359; H 0.5563 0.6684 0.9704; H 0.6686 0.7863 0.1668; H 0.5305 0.7412 0.0755; H 0.5889 0.7915 0.0301; H 0.9568 0.0958 0.1537; H 0.5654 0.9998 0.9138; H 0.9259 0.9647 0.4561; H 0.3521 0.9309 0.6065; H 0.2116 0.6620 0.3063; H 0.7389 0.6868 0.1628"}, "gas": {"Gd(C9H15O2)3(phen)": {"search": "The learned potential OrbMol-v2 relaxed 40 shaken starts, with any groups turned, and no other isomer tried. DFT relaxed the shape that it has in the crystal's start, and the potential's lowest. The second ended lower, by 0.4 kJ/mol.", "ligand_atoms_at_bonding_distance": "Gd has 2 N and 6 O", "dipole_D": 6.36, "structure_Å": "Gd 0.144 -0.200 0.081; O -1.113 -0.933 1.917; O -1.111 -2.014 -0.666; O 1.543 -1.924 0.726; O 1.433 0.642 1.833; O 0.990 1.822 -0.802; O 1.213 -0.723 -1.928; N -1.587 0.715 -1.638; N -1.371 1.750 0.863; C -3.663 3.784 -1.997; C -3.565 4.297 -0.736; C -3.089 1.982 -3.633; C -2.675 4.117 1.593; C -2.433 0.793 -3.886; C -1.919 3.412 2.509; C -1.749 -3.150 1.327; C 2.930 -1.098 2.471; C 1.915 1.315 -2.936; C -3.007 2.560 -2.347; C -2.801 3.630 0.274; C -1.690 0.189 -2.854; C -1.280 2.226 2.099; C -2.233 1.876 -1.373; C -2.123 2.422 -0.042; C -1.565 -2.086 2.232; C -1.538 -3.057 -0.063; C 2.470 -2.093 1.585; C 2.397 0.202 2.550; C 1.527 2.189 -1.900; C 1.777 -0.086 -2.881; C -3.084 -1.333 4.069; C -0.702 -2.014 4.578; C -2.806 -3.904 -2.058; C -0.487 -4.770 -1.530; C 3.534 -3.919 0.235; C 2.053 -4.469 2.213; C 3.376 2.488 2.873; C 1.963 1.436 4.688; C 0.409 4.420 -2.064; C 2.659 4.202 -0.934; C 1.185 -1.704 -4.700; C 3.380 -1.910 -3.465; C -1.933 -2.279 3.700; C -1.817 -4.269 -0.945; C 3.087 -3.487 1.637; C 2.981 1.179 3.567; C 1.759 3.689 -2.065; C 2.329 -0.939 -4.019; H -4.250 4.298 -2.763; H -4.072 5.230 -0.475; H -3.671 2.481 -4.411; H -3.179 5.046 1.874; H -2.479 0.317 -4.867; H -1.805 3.758 3.537; H -2.134 -4.092 1.720; H 3.750 -1.354 3.144; H 2.399 1.747 -3.813; H -1.158 -0.753 -3.009; H -0.661 1.643 2.785; H -3.980 -1.534 3.461; H -3.354 -1.445 5.131; H -2.780 -0.288 3.895; H 0.123 -2.700 4.332; H -0.951 -2.138 5.644; H -0.342 -0.986 4.417; H -2.389 -3.098 -2.682; H -3.765 -3.555 -1.645; H -3.003 -4.776 -2.702; H 0.208 -5.084 -0.736; H -0.002 -3.962 -2.100; H -0.656 -5.626 -2.202; H 4.290 -3.231 -0.174; H 2.672 -3.919 -0.449; H 3.965 -4.932 0.262; H 1.136 -4.449 1.604; H 1.781 -4.203 3.246; H 2.454 -5.495 2.215; H 4.131 2.315 2.091; H 3.790 3.204 3.601; H 2.494 2.940 2.394; H 2.384 2.118 5.443; H 1.671 0.500 5.190; H 1.055 1.903 4.275; H -0.245 4.062 -2.876; H 0.555 5.504 -2.193; H -0.108 4.252 -1.106; H 2.823 5.287 -1.030; H 3.641 3.702 -0.945; H 2.187 4.001 0.040; H 0.445 -1.014 -5.138; H 0.673 -2.345 -3.965; H 1.573 -2.344 -5.507; H 4.218 -1.369 -2.999; H 3.784 -2.544 -4.270; H 2.925 -2.557 -2.700; H -2.264 -3.322 3.843; H -2.256 -5.064 -0.317; H 3.963 -3.456 2.308; H 3.879 0.716 4.009; H 2.258 3.859 -3.034; H 2.804 -0.270 -4.758"}}}, "run_times": ["r²SCAN single point on a molecule, to choose its spin, in VASP (101 atoms): 106 s on 32 vCPUs (Intel Xeon).", "rev-vdW-DF2 relaxation of a crystal and its cell in VASP (404 atoms): 8,428 s on 32 vCPUs (Intel Xeon).", "single points on a crystal, up to r²SCAN+rVV10, in VASP (404 atoms): 4,143 s on 32 vCPUs (AMD EPYC).", "rev-vdW-DF2 single point on a molecule in its crystal's shape, in VASP (101 atoms): 271 s on 32 vCPUs (AMD EPYC).", "a search of a molecule's shapes, with the learned potential OrbMol-v2 (101 atoms): 535 s on 8 vCPUs (Intel Xeon).", "rev-vdW-DF2 relaxation of a molecule in VASP, 2 runs (101 atoms): 2,805 to 4,167 s each on 32 vCPUs (AMD EPYC).", "single points on a molecule, up to r²SCAN+rVV10, in VASP (101 atoms): 775 s on 32 vCPUs (AMD EPYC).", "single points on a molecule, up to PBE0, in VASP (101 atoms): 1,091 s on 32 vCPUs (AMD EPYC)."]}